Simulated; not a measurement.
{"formula": "RbNbO(P2O7)", "space_group": "P2_1/c", "property": "band gap", "method": {"name": "HSE06, without phonons or spin–orbit coupling, but for the values that name the coupling", "program": "dft"}, "notes": ["Coordinates of k are in the reciprocal axes of the conventional cell.", "The remaining notes are on the crystal's structure and ground state.", "A real form can lie above another if it is made at high pressure or temperature. DFT can also misrank two forms, as r²SCAN puts rutile above anatase, and hcp Co above bcc."], "caution": "The crystal's structure or ground state is in some doubt; see the notes after the results.", "structure": {"cell": {"a": 5.206, "b": 12.035, "c": 13.001, "beta": 113.3}, "sites": [["Rb", "4e", 0.1999, 0.1279, 0.4585], ["Nb", "4e", 0.4188, 0.1119, 0.1756], ["P", "4e", 0.0964, 0.7009, 0.8368], ["P", "4e", 0.1186, 0.0688, 0.87], ["O", "4e", 0.0731, 0.1794, 0.7959], ["O", "4e", 0.0819, 0.2108, 0.1369], ["O", "4e", 0.1354, 0.5975, 0.9025], ["O", "4e", 0.172, 0.5231, 0.6526], ["O", "4e", 0.2779, 0.1069, 0.9871], ["O", "4e", 0.2725, 0.513, 0.3249], ["O", "4e", 0.3713, 0.7454, 0.346], ["O", "4e", 0.465, 0.621, 0.1809]], "relaxed_in": "r²SCAN", "starting_structure": "a calculated one from the Materials Project"}, "values": {"band_gap_eV": 5.13, "gap_type": "direct", "valence_top_at": "Γ", "conduction_bottom_at": "Γ", "least_direct_gap_eV": 5.13, "band_gap_with_spin_orbit_eV": 5.13}, "ground_state": {"method": "r²SCAN", "program": "dft", "energy_above_hull_meV_per_atom": 14, "band_gap_eV": 3.9, "magnetic_order": "none"}, "notes_on_the_results": {"notes": ["The conduction bands are as low at the zone-boundary point k = (0, 0, 0.5), to within 0.01 eV.", "Spin–orbit coupling doesn't change the gap in r²SCAN on this structure, and so is taken not to change HSE06's.", "The remaining notes are on the crystal's structure and ground state.", "The crystal lies 14 meV per atom above another structure of this formula, one from OQMD in space group C2/m."], "on_the_method": {"known_error": "In our tests on 35 oxides of early transition metals to which it gave over 4 eV, HSE06's gap was always wider than the measured one, mostly an edge of absorption, by 1.0 eV on average."}}, "run_times": {"this_property": ["HSE06 single point with band energies (48 atoms, 8 k-points, bands at 4 k-points): 29 s on 32 vCPUs (AMD EPYC).", "r²SCAN+SOC single point with band energies (48 atoms, 12 k-points, with a search for the band edges over many further k-points): 85 s on 16 vCPUs (Intel Xeon).", "Together these used 38 vCPU-minutes.", "Of these, the runs added for a study of the band edges with spin–orbit coupling (methods run: r²SCAN+SOC) used 23 vCPU-minutes.", "A calculation may also rest on runs that weren't added for it."]}}